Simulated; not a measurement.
{"formula": "ScPt5B", "space_group": "P4/mmm", "property": "Bader charges", "method": {"name": "r²SCAN, with Bader's analysis of the density", "program": "our DFT code", "known_error": "In our tests on over 100 crystals, our DFT code's and VASP's mean charges of an element differed by 0.01 e in the median, and by about 0.3 e at most, in perchlorates, where our DFT code's match a calculation with all the electrons."}, "notes": ["Sites are numbered by element in the order of the structure's list, and are given only where an element's atoms differ by 0.05 e or more.", "A Bader charge is not an oxidation state: in a salt it's usually smaller, and in an alloy it also counts how the atoms share the space.", "Our own script averages the atoms' charges, and gives any maximum of the density on a bond between two like atoms of a non-metal or metalloid to those atoms.", "Electrons between the atoms, as in an electride, count as an atom's unless the density has a maximum there.", "The values leave out spin–orbit coupling."], "values": {"mean_charges_e": {"Sc": 1.71, "Pt": -0.4, "B": 0.3}, "charges_of_unlike_sites_e": {"Pt1": -0.62, "Pt2": -0.35}, "mean_basin_volumes_Å3": {"Sc": 8.9, "Pt": 17.2, "B": 6.7}}, "structure": {"cell": {"a": 3.853, "c": 6.853}, "sites": [["Sc", "1a", 0, 0, 0], ["Pt", "1c", 0.5, 0.5, 0], ["Pt", "4i", 0, 0.5, 0.3036], ["B", "1d", 0.5, 0.5, 0.5]], "relaxed_in": "r²SCAN", "starting_structure": "a calculated one from the Alexandria database"}, "ground_state": {"method": "r²SCAN", "program": "our DFT code", "energy_above_hull_meV_per_atom": 45, "magnetic_order": "none"}, "run_times": {"this_property": ["Our DFT code, r²SCAN single point with Bader charges (7 atoms, 810 k-points): 17 s on 4 vCPUs (AMD EPYC)."]}}